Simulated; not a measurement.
{"film": "amorphous In–Ga–Zn oxide (In:Ga:Zn = 3:2:1)", "defect": "two H in an oxygen vacancy", "method": "Plane-wave PAW DFT in VASP 6.6.1, with the potentials In_d, Ga_d_GW, Zn, O and H, at 450 eV, in a periodic amorphous cell of about 72 metal atoms, made self-consistent at the one k-point (¼, ¼, ¼). Each run begins with a rough one in PBEsol, which in a charged cell gives a BRMIX warning, as it starts from neutral atoms. Every run is a single point at a structure that r²SCAN relaxed in our DFT code, in a cell that a learned potential had quenched. A defect's structure is a minimum from a search about one site. It needn't be the lowest there, nor its charge the stable one. The cell has one defect for about 100 O, and a uniform background cancels any charge. Its O are matched to the perfect film's by the least movement, which also names any vacant site, and a distance from the defect is from the nearest of that site and its H. r²SCAN and LAK are meta-GGAs, and HSE06 is a screened hybrid. A shift is a core electron's binding energy, as XPS sees it, less its element's mean in the perfect cell. An initial-state shift has no hole, and is that of the depth of r²SCAN's 1s level, for the metals too. A shift with the hole comes from the cost in total energy of taking an electron from one atom's O 1s, In 3d, Ga 2p or Zn 2p shell and out of the cell, while the valence electrons relax, without spin, and the atoms and the other core electrons are held. That cost less the 1s level's depth is set against its mean over eight O, or two atoms of that metal, drawn at random from the perfect cell, and the difference is added to the initial-state shift. A defect's cell is aligned with the perfect one on the levels of the half of the atoms that lie furthest from the defect. The atoms described are any hydroxyl's O, the nearest metal to any H on metal and, where electrons are trapped, the nearby metal or pair of metals whose spheres gain most s electrons in r²SCAN. Beside an H, those must also match the metals that hold the electrons in our DFT code. If that leaves no O or no metal, the most changed one is added, which is that within 4 Å whose 1s level the defect moves most, up or down. In, Ga and Zn count as bonded to O within 2.65, 2.35 and 2.5 Å, and to H within 2.45, 2.2 and 2.25, and H to O within 1.3.", "film's_making": "The film is modelled by 8 cubic, periodic and stoichiometric cells of 174 atoms, with no surface and no hydrogen of their own. A learned potential cooled each from a melt, at 10 K/ps from 1,900 to 700 K, at no pressure. r²SCAN relaxed the cells to zero pressure, though a cube keeps a shear stress of about 1 GPa, and aged them: it put a vacancy (neutral, and +2) or a proton at each O, or a hydride beside each metal atom, relaxed, undid that and relaxed again, and kept any form that was over 0.04 eV lower with no O–O or metal–metal bond. A wider search can still find lower ones. A sputtered or ALD film isn't made so, and its structure may differ.", "known_errors": "An initial-state shift can have the wrong sign beside a defect: in our first 450 or so defects, r²SCAN's hole added 0.4 to 1.0 eV at a hydroxyl, and took 0.3 to 1.0 eV from a metal with trapped electrons, 0.2 ± 0.1 from a hydride's metal and 0.1 ± 0.2 from an O beside a vacancy. Beside a charged defect that was alone, with no free carriers, the shifts would be roughly 0.2 eV higher for each positive charge and lower for each negative one, which can be 100% of them, and that isn't added. The few drawn atoms leave the zero of the shifts with a hole unsure by about 0.04 eV, or 8% of a shift of 0.5 eV. In five defects' cells, a cutoff of 600 eV or four k-points moved r²SCAN's shifts by at most 0.01 eV, or 2% of their mean size. Between gases, such shifts were within about 5% of those of PySCF with all electrons, though each metal had only two or three gases. No larger cell was tried, and no second code has repeated a film.", "lab_check": "Against hydroxyls' measured O 1s shifts in eight crystalline hydroxides and oxyhydroxides, r²SCAN's were 14% (0.16 eV) off on average, mostly too small, which passes our bar of 25%. LAK's and HSE06's were 12% off. In amorphous InGaZnO₄, ZnGa₂O₄ and ZnAl₂O₄, seven separations of O 1s from a metal's line, less the same in that metal's own oxide, were 92% (0.23 eV) off in r²SCAN, which misses that bar, though the sources themselves scatter by 0.1 to 0.3 eV. The shifts of metal–metal bonds in GaSe and InSe had the right sign and were 33% too small, but are too few for a test. No shift at a vacancy or a hydride was checked.", "series": "XPS shifts: pairs of H in oxygen vacancies in amorphous In–Ga–Zn oxide (In:Ga:Zn = 3:2:1)", "cell": {"name": "cell 4, site 122", "atoms_with_no_defect": "In36 Ga24 Zn12 O102", "side_Å": 13.03, "film's_density_g/cm³": 6.15}, "charge": "+2", "hydrogen_is": "one H on metal and a hydroxyl", "metals_about_the_vacant_site_in_the_perfect_film": "In3Ga", "atoms_within_4_Å_of_the_defect_or_described_below,_by_their_numbers_in_this_cell,_xyz_in_Å": "the vacant site: 0.18 -0.16 0.06; H 173: 0.00 0.00 0.00; H 174: 0.20 -0.84 2.39; O 80: -0.50 -0.34 2.90; O 149: 1.55 -1.59 1.73; In 35: -0.08 0.99 -1.67; In 19: -1.36 1.00 1.46; In 12: -1.28 -1.78 -0.47; Ga 46: 2.16 -1.45 0.00; O 139: 0.92 -2.12 -1.22; Ga 59: -1.66 -1.47 3.94; O 88: -0.81 -2.93 1.15; Ga 47: 2.74 -0.96 3.08; O 171: -1.75 -0.26 -1.97; O 154: -0.31 -2.72 4.24; In 32: 0.90 -3.49 2.45; O 99: -1.77 2.08 -0.34; O 126: 2.44 0.82 2.55; O 145: -2.77 -0.44 0.41; In 26: 0.96 1.50 3.84; O 74: 1.88 -0.34 4.79; O 147: 1.31 2.48 -1.03; O 131: 3.15 0.04 -0.32; O 91: 0.06 2.26 2.11; O 85: 2.50 -2.80 3.95; Ga 58: -3.20 0.94 -0.87; O 135: 1.58 0.40 -3.17; O 90: -3.30 -1.72 3.17; In 28: 1.23 -2.28 5.63; O 121: -2.04 -0.39 5.36; In 14: 3.03 1.47 -1.76; In 1: 1.08 3.61 1.02; O 158: -3.04 1.33 2.67", "atoms": [{"line": "O 1s of atom 80", "is": "a hydroxyl's O", "neighbours_(and_how_many_O_each_metal_has)": "Ga at 1.93 Å (4 O), In at 2.15 Å (5 O), In at 2.52 Å (6 O); H at 0.996 Å", "from_the_defect_Å": 1.0, "in_the_perfect_film": "Ga at 1.82 Å (4 O), In at 2.09 Å (6 O), In at 2.14 Å (6 O)", "moved_from_there_Å": 0.36, "initial-state_shift_in_r²SCAN_eV": 0.9, "of_which_the_change_from_the_perfect_film_eV": 1.53, "shift_with_the_hole_eV": {"r²SCAN": 1.5, "LAK": 1.62, "HSE06": 1.5}}, {"line": "In 3d of atom 35", "is": "the nearest metal to an H on metal", "neighbours": "O at 2.08, 2.11, 2.13, 2.31 and 2.41 Å; H at 1.94 Å; nearest metal In at 3.12 Å", "from_the_defect_Å": 1.94, "in_the_perfect_film": "O at 2.09, 2.12, 2.13, 2.16, 2.32 and 2.36 Å; nearest metal In at 3.12 Å", "moved_from_there_Å": 0.03, "initial-state_shift_in_r²SCAN_eV": 0.28, "of_which_the_change_from_the_perfect_film_eV": 0.34, "shift_with_the_hole_eV": {"r²SCAN": 0.15, "LAK": 0.14, "HSE06": 0.15}}], "other_atoms_within_4_Å": {"columns": "the atom (and its neighbours), its distance from the defect in Å, its initial-state shift in r²SCAN, and the change in that from the perfect film, in eV", "rows": ["O 149 (InGa2) 1.68 0.16 0.21", "In 19 (5 O and 1 H, was 6 O) 2.23 -0.17 0.51", "In 12 (5 O and 1 H, was 6 O) 2.24 0.22 0.43", "Ga 46 (4 O, was 5 O) 2.36 0.22 0.24", "O 139 (InGa2, was In2Ga2) 2.45 0.74 0.41", "Ga 59 (4 O) 2.49 -0.10 0.44", "O 88 (In2Ga) 2.63 -0.44 0.18", "Ga 47 (5 O, was 4 O) 2.63 -0.12 0.06", "O 171 (In3Ga) 2.65 0.13 0.20", "O 154 (In3Ga) 2.68 0.55 0.18", "In 32 (6 O) 2.74 0.01 0.21", "O 99 (In3Ga) 2.75 0.23 0.17", "O 126 (InGa2) 2.80 -0.87 -0.28", "O 145 (In3Ga) 2.84 0.45 0.28", "In 26 (6 O) 2.85 -0.29 0.12", "O 74 (In3Ga) 2.96 0.51 -0.17", "O 147 (In4) 2.98 0.03 0.09", "O 131 (In2Ga) 3.00 -0.16 0.15", "O 91 (In3) 3.09 -0.83 0.33", "O 85 (In2GaZn, was In3Zn) 3.40 0.17 0.36", "Ga 58 (5 O) 3.45 0.19 0.14", "O 135 (In3Ga) 3.56 0.45 0.09", "O 90 (InGaZn, was InGaZn2) 3.69 -0.17 -0.03", "In 28 (5 O) 3.69 0.38 0.12", "O 121 (GaZn2) 3.75 -0.22 0.21", "In 14 (5 O) 3.75 -0.12 0.00", "In 1 (5 O) 3.90 -0.23 0.01", "O 158 (In3Zn) 3.91 -0.28 0.17"]}, "initial-state_shifts_in_r²SCAN_of_the_cell's_100_O_other_than_a_hydroxyl's": {"mean_change_from_the_perfect_film_of_the_17_within_4_Å_eV": 0.15, "greatest_eV": {"here": 0.84, "at_the_same_sites_in_the_perfect_film": 0.91}, "number_over_+0.8_eV": {"here": 1, "at_the_same_sites_in_the_perfect_film": 1}}, "rough_addition_to_the_shifts_beside_the_defect_if_it_were_alone,_with_no_background_or_free_carriers,_as_a_point_charge_in_the_film's_calculated_static_permittivity_eV": 0.37, "mean_seconds_for_one_hole_on_16_vCPUs,_with_the_last_two_starting_from_r²SCAN's_orbitals": {"the start in PBEsol": 302, "r²SCAN": 471, "LAK": 600, "HSE06": 3105}, "run_times": ["r²SCAN ground state, with core levels and field gradients, in VASP, 2 runs (174 to 175 atoms): 548 to 718 s each on 16 vCPUs (AMD EPYC).", "single points with a core hole in r²SCAN, then LAK, then HSE06, in VASP, 2 runs (175 atoms): 3,715 to 5,244 s each on 16 vCPUs (AMD EPYC).", "LAK ground state, with core levels and field gradients, in VASP (175 atoms): 923 s on 16 vCPUs (AMD EPYC).", "HSE06 ground state, with core levels and field gradients, in VASP (175 atoms): 3,438 s on 16 vCPUs (AMD EPYC)."]}